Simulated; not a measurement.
{"title": "A matched pair for the selective deposition of Co: CoCp(CO)₂, with AcOH as the inhibitor, on Co(0001) and on SiO₂", "precursor": "CoCp(CO)₂ [dicarbonyl(cyclopentadienyl)cobalt]", "inhibitor": "AcOH [acetic acid]", "co-reactant": "H₂ [hydrogen]", "series": ["Selective deposition: each precursor, after AcOH [acetic acid], on two surfaces. The first is bare Co(0001), and the second is amorphous SiO₂ with 4.1 OH per nm²", "Selective deposition: CoCp(CO)₂ [dicarbonyl(cyclopentadienyl)cobalt], after each inhibitor, on two surfaces. The first is bare Co(0001), and the second is amorphous SiO₂ with 4.1 OH per nm²"], "method": "Plane-wave PAW DFT, on periodic slabs. Learned potentials quenched any glass and proposed the poses and paths, and r²SCAN+rVV10 refined the lowest, so it gives the structures, bond lengths and charges. The other functionals' energies are single points on those structures, with hybrids only where the slab has a gap. A lower pose or path may exist, and only a few sorts of first reaction were searched. On a layer those were up to three sorts at what is left of the surface, and one attack on the inhibitor.", "known_errors": "Such calculations failed our test of whether they predict a measured selectivity. A kinetic rule, which we fixed beforehand, turned their energies into a call of growth on one surface, on the other, or with no selectivity. It was right for 22 of 50 published cases (44%), where always saying “no selectivity” is right for 25. Of the 25 selective cases it got 6 and had 3 backwards, and it called 9 of the other 25 selective. Where all the functionals agreed it was right for 19 of 38. On 24 further cases it got 11, as does that same guess. This tests the slabs, the energies and that rule together, and says nothing of any one energy's accuracy. The simpler comparisons of rates that are given here weren't tested themselves, and neither they nor the methods' agreement should be read as a forecast of whether or where a film grows. Each surface is one small, ideal patch, which is taken to stay as it is. A rate is that of the most reactive site that was found, however scarce, so a face with few such sites can seem as reactive as one with many. Steps, grain boundaries, dirt, later reactions, the precursor's decomposition in the gas and the growth of nuclei are left out, so a ratio of first steps' rates isn't a film's selectivity. This method's transition states missed our check against measurements: r²SCAN+rVV10 put 18 of 19, mostly of small molecules on silicon and metals, lower against the gas than experiments do, and was off by 0.38 eV on average (76% of their mean size, or 3.7 decades in a rate at 250 °C), and rev-vdW-DF2 by 0.30 eV (59%). A second check judged r²SCAN+rVV10's mean errors by pass marks that we fixed beforehand. Its measurements are mostly of small molecules, and its desorptions mostly of weakly bound ones, near 200 K. The 55 free-energy barriers to desorption from metals were 22% off, mostly too high, which passes, but is no better than guessing one value for all (rev-vdW-DF2 was 30% off, mostly too low, and misses). Without Au and Ag r²SCAN+rVV10's error is 32%, which would miss. The 31 on bare oxides and graphite were 18% off, which passes (rev-vdW-DF2 was 29% off, and misses). The 20 prefactors of desorption were 1.5 decades off, mostly too high, which only just passes, but is no better than guessing one value for all. The 16 free-energy barriers to a first reaction on metals were 26% off, mostly too low, which misses (rev-vdW-DF2 was 26% off, mostly too low, and misses). The 14 free-energy barriers to a layer's decomposition on metals were 51% off, mostly too high, which misses, and is no better than guessing one value for all (rev-vdW-DF2 was 50% off, and misses). The worst was four times too high, in a perfect layer that left its fragments no free site, and 3 more layers gave no value. The 10 chances that a precursor reacts at a collision were 4.2 decades off, too high in 8, which misses, and is no better than guessing one value for all (rev-vdW-DF2 was 4.0 decades off, too high in 8, and misses). About half of those references are our estimates from the dose that saturates a face, whereas the calculation is for its best site. The 12 chances that H₂ or CH₄ reacts at a collision with a metal were 1.6 decades off, too high in 12, which passes (rev-vdW-DF2 was 1.0 decades off, too high in 10, and passes). The 43 full layers' densities were 27% off, which misses. On metals the outcome was right for 42 of 43 molecules that react on heating, and 18 of 27 that leave whole, which misses. Another 5 of its slowest cases hadn't ended. No rate was checked for a precursor of Mo, Ru or Hf, on a native oxide, or for any precursor on a layer. The SiO₂ slab isn't in its lowest form. The values here count from the slab as it was prepared, unless they say otherwise.", "definitions": "Energies are electronic ones, in eV, with no zero-point term. A binding energy, a top and a reaction energy count from the surface and the molecule apart, and are negative where they lie lower. A reaction's top is its highest saddle, or what stands in for one, and its products may lie higher still. Its barrier is that top above the whole molecule's bound state, as it's given. No barrier was searched between that state and the gas or a path's start, so the desorption barrier is taken as the binding's size. A reaction's values are those of the site where its path was followed, and its product may lie lower at another. A table of the fastest reaction's rates takes each method's own fastest at each temperature. But on a layer each reaction's way in from the gas was followed too, and gives the top where it's the harder step. A layer's loss counts from the intact layer, with any co-reactant apart. It's that of one of the better-held molecules, so a weaker one may go sooner, and the last ones later. A method that has no value for it is given r²SCAN+rVV10's in the fates. Those and the uptakes are a freshly dosed layer's, before any co-reactant. A star marks what is bound to the surface, and ·H a molecule or ligand that has taken up a hydrogen.", "rates": {"about": "Rates are by transition-state theory, from each named method's energies on r²SCAN+rVV10's structures, with a value for each temperature. The spread is the range of the methods' logarithms. rev-vdW-DF2 and optB88-vdW are close kin, so their agreement shows little. Gases are ideal, with their translation, rigid rotation, symmetry number and spin. Calculated vibrations are r²SCAN+rVV10's harmonic ones, of the whole molecule and of the surface's light atoms that it engages. A small imaginary one counts as real, and any under 50 cm⁻¹ is raised to that. Estimated vibrations come from a rule of ours, which turns a gas's rigid motions into soft vibrations and is fitted to calculated ones, so their prefactors are only typical ones. On 919 calculated states, most of them outside that fit, it misses the free energy's thermal part by 12% on average (about 13-fold in a rate at 280 °C), and by far more with bulky ligands, so it's shifted to match a like calculated state where there is one. For a bulky precursor that is bonded or reacting on an insulator's layer, that shift instead comes from fits of ours to how tightly its structure is held, made on about 4,000 calculated states. With each face left out in turn, they miss those states' thermal part by 5% on average (about threefold in a rate at 250 °C). They're less sure in the most crowded states, and at a top that is no saddle. On a conductor's layer the same fits are used, and are less sure, since they were made on insulators. They're corrected there by half of their mean miss on the clean face, for that precursor or else for others. Every site is taken to cover 0.2 nm², to match the calculated one, to ignore its neighbours and to trap each molecule that strikes it while it's empty. Desorption follows from that by detailed balance. “At once” marks a constant over kT/h, about 10¹³ s⁻¹, where this theory fails and no spread is given. A reaction's rate is how fast an unreacted site is converted for good, if that were its only reaction. A product can fall back until its by-product leaves, or until a further step uses it up, which is assumed to take a second. Only the time that a site spends unreacted is counted, so a rate can exceed that step's. A layer's group that leaves as a molecule counts as lost only once it's in the gas. An H atom that splits off an arriving molecule on a metal is assumed not to return. The rate includes the wait for a molecule, so it can't exceed the collisions, and methods that all reach that limit may still differ on the barrier. Tunnelling, other conformers and a weakly bound molecule's free gliding are left out, so the spread isn't the whole error. These are single steps on an ideal face, and not rates of growth.", "celsius": [150, 250, 350], "pressures_Pa": {"precursor": 10, "inhibitor": 100, "co-reactant": 100}}, "surfaces": {"Co(0001)": {"is": "bare Co(0001)", "work_function_eV": {"r²SCAN+rVV10": 5.11}}, "SiO₂": {"is": "amorphous SiO₂ with 4.1 OH per nm²", "note": "This is one patch of 1.5 nm² of one glass, whose sites differ from each other and from other patches'. It has strained small rings, and hollows about 5 Å deep.", "slab's_band_edges_from_the_vacuum_eV": {"r²SCAN+rVV10": {"highest_filled": -8.15, "lowest_empty": -1.93}, "HSE06-D3(BJ)": {"highest_filled": -9.09, "lowest_empty": -1.75}}}}, "precursor_on_the_clean_surfaces": {"Co(0001)": {"cell": "0.84 nm², 64 atoms before the gas, 3×3 k-points and 540 eV", "whole_molecule": {"held_by": "6 bonds between its C and the face's Co, 3 bonds between its Co and the face's Co and 2 bonds between its O and the face's Co", "shortest_distances_Å": {"its C to the face's Co": 2.03, "its Co to the face's Co": 2.49, "its O to the face's Co": 2.12}, "its_most_stretched_bond": "Co–C, by 9%", "bader_charge_of_the_bound_molecule_e": -1.04, "binding_energy_eV": {"r²SCAN+rVV10": -2.72, "rev-vdW-DF2": -2.54, "optB88-vdW": -2.44, "spread": "0.28 eV (10%)"}, "vibrations": "calculated", "desorption": {"log10_prefactor_per_second_at_250_C": 18.9, "log10_rate_constant_per_second": {"r²SCAN+rVV10": [-13.2, -7.0, -2.9], "rev-vdW-DF2": [-5.3, -1.5], "optB88-vdW": [-9.9, -4.4, -0.7]}}}, "fastest_reaction_by_r²SCAN+rVV10_at_250_C": {"equation": "CoCp(CO)₂ → Co(C₅H₅)(CO)* + CO*", "sort": "scission of its Co–CO bond", "lengths_at_its_top_Å": {"Co–C, parting": 2.41}, "bader_charge_of_the_gas's_atoms_at_its_end_e": -0.78, "reaction_energy_eV": {"r²SCAN+rVV10": -3.14, "rev-vdW-DF2": -2.72, "optB88-vdW": -2.74, "spread": "0.42 eV (13%)"}, "vibrations": "calculated and estimated", "log10_prefactor_per_second_at_250_C": 13.3}, "other_reactions": [{"equation": "CoCp(CO)₂ → Co(CO)₂* + C₅H₅*", "doubts": ["Some of these results are doubtful; see the notes after them."], "r²SCAN+rVV10": {"reaction_energy_eV": -2.86}, "notes_on_the_results": {"doubts": ["At 250 °C its product mostly falls back.", "Its top has no imaginary vibration among the atoms that were moved, so it's very flat, or needs more of the face to move.", "One of its bonds parts where no saddle was located, so its saddle is that of another stage."]}}, {"equation": "CoCp(CO)₂ → C₇H₄CoO₂* + H*, by C–H scission", "doubts": ["Some of these results are doubtful; see the notes after them."], "r²SCAN+rVV10": {"reaction_energy_eV": -2.42}, "notes_on_the_results": {"doubts": ["In its product's settled form a further bond (Co–C) is 50% longer than in the gas, and so has all but parted.", "Its reaction energy is that of a lower form of the product, to which no way was calculated."]}}]}, "SiO₂": {"cell": "1.45 nm², 101 atoms before the gas, 1×1 k-points and 540 eV", "whole_molecule": {"held_by": "1 hydrogen bond between its O and the face's H", "shortest_distances_Å": {"its O to the face's H": 2.02}, "bader_charge_of_the_bound_molecule_e": 0.07, "binding_energy_eV": {"r²SCAN+rVV10": -0.98, "rev-vdW-DF2": -0.83, "optB88-vdW": -1.13, "HSE06-D3(BJ)": -0.95, "ωB97M-V": -1.0, "spread": "0.30 eV (31%)"}, "vibrations": "calculated", "desorption": {"log10_prefactor_per_second_at_250_C": 17.5, "log10_rate_constant_per_second": {"r²SCAN+rVV10": [7.2, 9.2, 10.5], "rev-vdW-DF2": [9.1, 10.7, 11.8], "optB88-vdW": [5.5, 7.8, 9.3], "HSE06-D3(BJ)": [7.6, 9.5, 10.8], "ωB97M-V": [7.0, 9.1, 10.4], "spread": [3.6, 2.9, 2.5]}}}, "fastest_reaction_by_r²SCAN+rVV10_at_250_C": {"equation": "O–H* + CoCp(CO)₂ → O–Co(CO)₂* + CpH", "doubts": ["Some of these results are doubtful; see the notes after them."], "sort": "exchange of its C₅H₅ with the face's O–H", "lengths_at_its_top_Å": {"O–H, parting": 3.62, "H–C, forming": 1.1, "Co–O, forming": 2.19}, "vibrations": "calculated", "log10_prefactor_per_second_at_250_C": 13.1, "notes_on_the_results": {"doubts": ["Another proposed path, which might be lower, came to nothing in DFT."]}}, "other_reactions": [{"equation": "CoCp(CO)₂ → Co(C₅H₅)(CO)* + CO"}]}}, "inhibitor_on_the_clean_surfaces": {"Co(0001)": {"cell": "0.84 nm², 64 atoms before the gas, 3×3 k-points and 540 eV", "whole_molecule": {"held_by": "1 bond between its O and the face's Co", "shortest_distances_Å": {"its O to the face's Co": 2.03}, "its_most_stretched_bond": "O–H, by 3%", "bader_charge_of_the_bound_molecule_e": -0.06, "binding_energy_eV": {"r²SCAN+rVV10": -0.87, "rev-vdW-DF2": -0.72, "optB88-vdW": -0.77, "spread": "0.15 eV (17%)"}, "vibrations": "calculated", "desorption": {"log10_prefactor_per_second_at_250_C": 16.5, "log10_rate_constant_per_second": {"r²SCAN+rVV10": [7.0, 8.9, 10.1], "rev-vdW-DF2": [8.8, 10.3, 11.3], "optB88-vdW": [8.2, 9.8, 10.9], "spread": [1.8, 1.4, 1.2]}}}, "fastest_reaction_by_r²SCAN+rVV10_at_250_C": {"equation": "AcOH → OAc* + H*, by O–H scission", "doubts": ["Some of these results are doubtful; see the notes after them."], "sort": "scission of its O–H bond", "lengths_at_its_top_Å": {"O–H, parting": 1.31}, "bader_charge_of_the_gas's_atoms_at_its_end_e": -1.03, "reaction_energy_eV": {"r²SCAN+rVV10": -1.79, "rev-vdW-DF2": -1.4, "optB88-vdW": -1.46, "spread": "0.39 eV (22%)"}, "vibrations": "calculated", "log10_prefactor_per_second_at_250_C": 12.6, "notes_on_the_results": {"doubts": ["Its reaction energy is that of a lower form of the product, to which no way was calculated."]}}, "other_reactions": [{"equation": "AcOH → C₂H₃O₂* + H*, by C–H scission", "doubts": ["Some of these results are doubtful; see the notes after them."], "notes_on_the_results": {"doubts": ["Its reaction energy is that of a lower form of the product, to which no way was calculated."]}}]}, "SiO₂": {"cell": "1.45 nm², 101 atoms before the gas, 1×1 k-points and 540 eV", "whole_molecule": {"held_by": "2 hydrogen bonds between its O and the face's H and 1 hydrogen bond between its H and the face's O", "shortest_distances_Å": {"its O to the face's H": 1.74, "its H to the face's O": 1.82}, "bader_charge_of_the_bound_molecule_e": 0.03, "binding_energy_eV": {"r²SCAN+rVV10": -1.1, "rev-vdW-DF2": -1.05, "optB88-vdW": -1.18, "ωB97M-V": -1.06}, "vibrations": "calculated", "desorption": {"log10_prefactor_per_second_at_250_C": 17.8, "log10_rate_constant_per_second": {"r²SCAN+rVV10": [5.9, 8.2, 9.7], "rev-vdW-DF2": [6.5, 8.7, 10.1], "optB88-vdW": [4.9, 7.4, 9.0], "HSE06-D3(BJ)": [5.7, 8.0, 9.6], "ωB97M-V": [6.4, 8.6, 10.0], "spread": [1.6, 1.3, 1.1]}}}, "fastest_reaction_by_r²SCAN+rVV10_at_250_C": {"equation": "OH* + AcOH → OAc* + H₂O", "sort": "condensation of its O–H with the face's O–H group", "lengths_at_its_top_Å": {"O–H, parting": 1.17, "Si–O, parting": 1.78, "H–O, forming": 1.22, "Si–O, forming": 1.84}, "reaction_energy_with_the_by_product_in_the_gas_eV": {"r²SCAN+rVV10": 0.02, "rev-vdW-DF2": 0.08, "optB88-vdW": -0.01, "HSE06-D3(BJ)": 0.03, "ωB97M-V": -0.02, "spread": "0.10 eV"}, "the_same_with_the_product_settled_to_a_lower_form_which_the_rates_do_not_use_eV": {"r²SCAN+rVV10": -0.14, "rev-vdW-DF2": -0.14, "optB88-vdW": -0.2, "HSE06-D3(BJ)": -0.17, "ωB97M-V": -0.16, "spread": "0.06 eV (43%)"}, "desorption_barrier_of_the_by_product_eV": {"r²SCAN+rVV10": 0.55, "rev-vdW-DF2": 0.53, "HSE06-D3(BJ)": 0.54, "ωB97M-V": 0.48}, "vibrations": "calculated", "log10_prefactor_per_second_at_250_C": 12.2}, "other_reactions": [{"equation": "AcOH → OAc* + H*, by O–H scission, opening one of the face's Si–O bonds", "doubts": ["Its top is the highest structure on the lowest way through all that DFT's search calculated, and may be no true saddle.", "Some of these results are doubtful; see the notes after them."], "r²SCAN+rVV10": {"reaction_energy_eV": -0.92}, "notes_on_the_results": {"doubts": ["At 250 °C its product mostly falls back.", "Its top has no imaginary vibration among the atoms that were moved, so it's very flat, or needs more of the face to move."]}}]}}, "inhibitor_layers": {"Co(0001)": {"form": "a layer of C₂H₃O₂ from AcOH, held by O–Co bonds (AcOH → C₂H₃O₂* + ½ H₂)", "molecules_in_the_cell": 10, "molecules_per_nm2": 6.8, "height_Å": 4.5, "bonds_to_the_face": {"O–Co": {"for_each_molecule": 2.7, "mean_Å": 2.07}}, "share_of_the_face_hidden_from_above": 0.98, "widest_opening_from_above_Å": 0.8, "widest_opening_with_one_missing_Å": 2.3, "energy_of_adding_the_first_eV": {"r²SCAN+rVV10": -1.2, "rev-vdW-DF2": -0.88, "optB88-vdW": -0.98, "spread": "0.32 eV (27%)"}, "loss_by_heat": {"equation": "C₂H₃O₂* → C₂H₃O* + O*", "doubts": ["An acid's layer on a metal may also decompose by C–H scission, which wasn't searched, and so may go far sooner than this.", "Some of these results are doubtful; see the notes after them."], "reaction_energy_eV": {"r²SCAN+rVV10": 1.1, "rev-vdW-DF2": 0.98, "optB88-vdW": 1.02, "spread": "0.12 eV (11%)"}, "vibrations": "calculated and estimated", "log10_rate_of_crossing_its_top_per_molecule_per_second": {"r²SCAN+rVV10": [-1.2, 1.5, 3.4], "rev-vdW-DF2": [1.4, 3.6, 5.2], "optB88-vdW": [0.6, 3.0, 4.7], "spread": [2.6, 1.8]}, "notes_on_the_results": {"doubts": ["By r²SCAN+rVV10 at 250 °C its product mostly falls back, so its rate of crossing is an upper limit on its decomposing by this path.", "In C₂H₃O₂* → C₂H₃O* + O* nothing was followed to the gas. Its products lie where the path ended, which may be far above their lowest places. So the molecule may decompose nearly as fast as it crosses that top."]}}}, "SiO₂": {"form": "a layer of C₂H₃O₂ from AcOH, held by O–Si bonds, in place of some of the face's OH (AcOH + OH* → C₂H₃O₂* + H₂O)", "molecules_in_the_cell": 5, "molecules_per_nm2": 3.4, "height_Å": 2.2, "bonds_to_the_face": {"O–Si": {"for_each_molecule": 1.0, "mean_Å": 1.65}}, "hydrogen_bonds": {"the face's O–H to its O": {"for_each_molecule": 0.2, "mean_Å": 1.73}}, "share_of_the_face_hidden_from_above": 0.6, "widest_opening_from_above_Å": 4.5, "widest_opening_with_one_missing_Å": 7.0, "face's_protons_left_in_the_cell": {"O–H": 1}, "energy_of_adding_the_first_eV": {"r²SCAN+rVV10": -0.14, "rev-vdW-DF2": -0.14, "optB88-vdW": -0.2, "HSE06-D3(BJ)": -0.17, "ωB97M-V": -0.16, "spread": "0.06 eV (43%)"}, "loss_by_heat": {"equation": "C₂H₃O₂* + H* → AcOH", "doubts": ["Some of these results are doubtful; see the notes after them."], "reaction_energy_with_the_by_product_in_the_gas_eV": {"r²SCAN+rVV10": 1.58, "rev-vdW-DF2": 1.35, "optB88-vdW": 1.54, "HSE06-D3(BJ)": 1.57, "ωB97M-V": 1.6, "spread": "0.25 eV (16%)"}, "vibrations": "calculated", "log10_rate_per_molecule_per_second": {"r²SCAN+rVV10": [0.2, 3.3, 5.2], "rev-vdW-DF2": [2.6, 4.8, 6.3], "optB88-vdW": [0.8, 3.9, 5.8], "HSE06-D3(BJ)": [0.0, 2.8, 4.6], "ωB97M-V": [0.0, 3.3, 5.2], "spread": [2.6, 2.0, 1.7]}, "notes_on_the_results": {"doubts": ["The step C₂H₃O₂* + H* → AcOH uses up a cell's 1 remaining acidic H, so by itself it can take at most 1 of its 5 molecules, and only thins the layer.", "The layer is crowded, in that its weakest molecule gains 0.3 eV less than a lone one in r²SCAN+rVV10. Any one molecule's loss can relieve that, so a fast loss may only thin the layer."]}}, "loss_by_H₂": {"equation": "C₂H₃O₂* + H₂ → AcOH + H*", "doubts": ["Some of these results are doubtful; see the notes after them."], "reaction_energy_with_the_by_product_in_the_gas_eV": {"r²SCAN+rVV10": 1.15, "rev-vdW-DF2": 1.04, "optB88-vdW": 1.22, "HSE06-D3(BJ)": 1.04, "ωB97M-V": 1.14, "spread": "0.18 eV (16%)"}, "vibrations": "calculated", "log10_rate_per_molecule_per_second": {"r²SCAN+rVV10": [-16.6, -12.8, -10.3], "rev-vdW-DF2": [-16.5, -12.8, -10.2], "optB88-vdW": [-17.3, -13.4, -10.8], "HSE06-D3(BJ)": [-16.8, -13.0, -10.4], "ωB97M-V": [-18.7, -14.5, -11.7], "spread": [2.2, 1.7, 1.5]}, "notes_on_the_results": {"doubts": ["The layer is crowded, in that its weakest molecule gains 0.3 eV less than a lone one in r²SCAN+rVV10. Any one molecule's loss can relieve that, so a fast loss may only thin the layer."]}}}}, "precursor_on_a_full_layer": {"Co(0001)": {"note": "These take the layer as given, though r²SCAN+rVV10 doesn't show it to stay at 250 or 350 °C.", "cell": "1.47 nm², with 182 atoms in the slab and its layer, 2×2 k-points and a cutoff of 540 eV", "not_searched": ["The clean face's reaction CoCp(CO)₂ → C₇H₄CoO₂* + H*, by C–H scission wasn't searched here.", "The products of scission of its Co–C₅H₅ bond didn't keep their bonds as DFT relaxed them.", "The products of scission of its Co–CO bond didn't keep their bonds as DFT relaxed them."], "whole_molecule": {"held_by": "no bond or hydrogen bond, going by distances", "shortest_distances_Å": {"its H to an inhibitor's C": 2.81}, "height_of_its_Co_above_the_undisturbed_layer's_highest_heavy_atom_Å": 3.4, "bader_charge_of_the_bound_molecule_e": 0.0, "binding_energy_eV": {"r²SCAN+rVV10": -0.38, "rev-vdW-DF2": -0.45, "optB88-vdW": -0.62, "spread": "0.24 eV (63%)"}, "vibrations": "estimated", "desorption": {"log10_rate_constant_per_second": {"r²SCAN+rVV10": ["at once", "at once", "at once"], "rev-vdW-DF2": ["at once", "at once", "at once"], "optB88-vdW": [12.3, 13.1]}}}, "fastest_reaction_by_r²SCAN+rVV10_at_250_C": {"equation": "[C₂H₃O₂]* + CoCp(CO)₂ → [C₂H₃O₂]Co(C₅H₅)(CO)* + CO, where the inhibitor's group is in square brackets", "doubts": ["Its by-product was started where a simple model of dispersion holds it well, so it may bind more strongly elsewhere on the surface."], "sort": "an attack at a lone pair of the inhibitor's O", "reaction_energy_with_the_by_product_in_the_gas_eV": {"r²SCAN+rVV10": 1.63, "rev-vdW-DF2": 1.45, "optB88-vdW": 1.22, "spread": "0.41 eV (25%)"}, "desorption_barrier_of_the_by_product_eV": {"r²SCAN+rVV10": 0.15, "rev-vdW-DF2": 0.13, "optB88-vdW": 0.19, "spread": "0.06 eV (40%)"}, "vibrations": "estimated", "notes_on_the_results": {"doubts": ["Its energy rises all the way to its products, with no transition state."]}}}, "SiO₂": {"note": "These take the layer as given, though r²SCAN+rVV10 doesn't show it to stay at 150 or 250 or 350 °C.", "cell": "1.45 nm², with 126 atoms in the slab and its layer, 1×1 k-points and a cutoff of 540 eV", "whole_molecule": {"held_by": "no bond or hydrogen bond, going by distances", "shortest_distances_Å": {"its O to an inhibitor's C": 2.85}, "height_of_its_Co_above_the_undisturbed_layer's_highest_heavy_atom_Å": -0.3, "bader_charge_of_the_bound_molecule_e": 0.01, "binding_energy_eV": {"r²SCAN+rVV10": -0.69, "rev-vdW-DF2": -0.56, "optB88-vdW": -0.82, "HSE06-D3(BJ)": -0.66, "ωB97M-V": -0.72, "spread": "0.26 eV (38%)"}, "vibrations": "estimated", "desorption": {"log10_prefactor_per_second_at_250_C": 17.2, "log10_rate_constant_per_second": {"r²SCAN+rVV10": [10.3, 11.6, 12.5], "rev-vdW-DF2": [11.9, 12.9, "at once"], "optB88-vdW": [8.7, 10.4, 11.4], "HSE06-D3(BJ)": [10.6, 11.9, 12.7], "ωB97M-V": [9.9, 11.3, 12.2], "spread": [3.2, 2.5, null]}}}, "fastest_reaction_by_r²SCAN+rVV10_at_250_C": {"equation": "[C₂H₃O₂]* + CoCp(CO)₂ → [C₂H₃O₂]Co(C₅H₅)(CO)* + CO, where the inhibitor's group is in square brackets", "doubts": ["Some of these results are doubtful; see the notes after them."], "sort": "an attack at a lone pair of the inhibitor's O", "lengths_at_its_top_Å": {"Co–C, parting": 2.41, "Co–O, forming": 1.98}, "reaction_energy_with_the_by_product_in_the_gas_eV": {"r²SCAN+rVV10": 1.58, "rev-vdW-DF2": 1.65, "optB88-vdW": 1.38, "HSE06-D3(BJ)": 1.31, "ωB97M-V": 1.04, "spread": "0.61 eV (39%)"}, "desorption_barrier_of_the_by_product_eV": {"r²SCAN+rVV10": 0.36, "rev-vdW-DF2": 0.36, "optB88-vdW": 0.38, "HSE06-D3(BJ)": 0.2, "ωB97M-V": 0.2, "spread": "0.18 eV (50%)"}, "vibrations": "estimated", "log10_prefactor_per_second_at_250_C": 12.6, "notes_on_the_results": {"doubts": ["Its saddle wasn't followed down to the reactants and the products."]}}}}, "precursor_on_a_layer_with_one_molecule_missing": {"SiO₂": {"note": "These take the layer as given, though r²SCAN+rVV10 doesn't show it to stay at 150 or 250 or 350 °C.", "cell": "1.45 nm², with 121 atoms in the slab and its layer, 1×1 k-points and a cutoff of 540 eV", "whole_molecule": {"held_by": "no bond or hydrogen bond, going by distances", "shortest_distances_Å": {"its Co to an inhibitor's H": 2.76}, "height_of_its_Co_above_the_undisturbed_layer's_highest_heavy_atom_Å": 0.2, "bader_charge_of_the_bound_molecule_e": 0.02, "binding_energy_eV": {"r²SCAN+rVV10": -0.69, "rev-vdW-DF2": -0.61, "optB88-vdW": -0.81, "HSE06-D3(BJ)": -0.68, "spread": "0.20 eV (29%)"}, "vibrations": "estimated", "desorption": {"log10_prefactor_per_second_at_250_C": 17.2, "log10_rate_constant_per_second": {"r²SCAN+rVV10": [10.3, 11.6, 12.5], "rev-vdW-DF2": [11.2, 12.4, "at once"], "optB88-vdW": [8.8, 10.4, 11.5], "HSE06-D3(BJ)": [10.5, 11.8, 12.6], "spread": [2.4, 2.0, null]}}}, "fastest_reaction_by_r²SCAN+rVV10_at_250_C": {"equation": "[C₂H₃O₂]* + CoCp(CO)₂ → [C₂H₃O₂]Co(C₅H₅)(CO)* + CO, where the inhibitor's group is in square brackets", "doubts": ["Some of these results are doubtful; see the notes after them."], "sort": "an attack at a lone pair of the inhibitor's O", "lengths_at_its_top_Å": {"Co–C, parting": 2.42, "Co–O, forming": 2.04}, "reaction_energy_with_the_by_product_in_the_gas_eV": {"r²SCAN+rVV10": 1.21, "rev-vdW-DF2": 1.23, "optB88-vdW": 1.0, "HSE06-D3(BJ)": 1.11, "spread": "0.23 eV (19%)"}, "desorption_barrier_of_the_by_product_eV": {"r²SCAN+rVV10": 0.22, "rev-vdW-DF2": 0.21, "optB88-vdW": 0.31, "HSE06-D3(BJ)": 0.26, "spread": "0.10 eV (45%)"}, "vibrations": "estimated", "log10_prefactor_per_second_at_250_C": 12.6, "notes_on_the_results": {"doubts": ["Its saddle wasn't followed down to the reactants and the products."]}}, "other_reactions": [{"equation": "O–H* + CoCp(CO)₂ → O–Co(CO)₂* + CpH", "r²SCAN+rVV10": {"reaction_energy_with_the_by_product_in_the_gas_eV": 1.36}}, {"equation": "CoCp(CO)₂ → Co(C₅H₅)(CO)* + CO", "r²SCAN+rVV10": {"reaction_energy_with_the_by_product_in_the_gas_eV": 1.6}, "notes_on_the_results": {"doubts": ["It rises to its products, with no saddle."]}}]}}, "comparison": {"about": "These are calculated steps on ideal slabs, and no forecast of whether or where a film grows, even where the methods agree. A rule that we built on such steps called 22 of 50 published cases of selective deposition rightly (44%), where always saying “no selectivity” gets 25. What follows comes from the same states as the rates above. The precursor's uptake is how often an empty site gains it for at least a second. Where the bound molecule stays that long, every collision is assumed to count, less any that a calculated saddle before that state turns back. Otherwise it's the collisions times the chance of its likeliest reaction that leaves its central atom there. It has a range where a product can fall back or carry that atom off, or where the whole molecule, if it ignored its neighbours, would fill most sites but leaves within a second, as the further step that uses that state up takes a second or no time. Where r²SCAN+rVV10 has a by-product leave within that second, its calculated exit is the further step, and gives no range. By our own criterion the inhibitor stays where a lone molecule takes the layer's form within 100 s at 100 Pa, and then can't return to the gas within a second. A form that loses an H to a metal, or an acidic one to a bare metallic nitride's N or a metal's adsorbed O (whose hop to the metal is assumed), stays instead unless it's over 0.2 eV uphill in free energy, with that H adsorbed or gone as H₂ at 0.1 Pa, and always where we lack the H's energy. The layer is then taken to be complete, unless heat removes one of its molecules, or takes one over the top of a scission on a metal (other than a β hydrogen's), within a second, which may only thin it, and the precursor then has no rate. Nor has it where a form that wouldn't last crosses such a top, or loses one of two fragments other than H, sooner than it returns to the gas. Otherwise, where no form stays the surface is taken to be clean, though a few molecules may still break there, and where only another form does, whose layer wasn't calculated, the precursor has no rate. A layer is full by our own cut-off on what a further molecule gains, and a missing molecule's site is as it was before the inhibitor came. Further bonds, cross-links and reactions of a molecule's leftover ligands are left out, and only a few sorts of loss were searched. A form that has given off a by-product is assumed not to return, though on a hydroxylated oxide it might, by taking a neighbouring OH's proton.", "the_inhibitor's_fate": {"Co(0001)": {"note": "These leave out a possible way of decomposing, which wasn't searched.", "r²SCAN+rVV10": ["stays", "thins or decomposes", "thins or decomposes"], "rev-vdW-DF2": ["may decompose", "thins or decomposes", "thins or decomposes"], "optB88-vdW": ["may decompose", "thins or decomposes", "thins or decomposes"]}, "SiO₂": {"r²SCAN+rVV10": ["is thinned by heat", "is thinned by heat", "is thinned by heat"], "rev-vdW-DF2": ["is thinned by heat", "is thinned by heat", "is thinned by heat"], "optB88-vdW": ["is thinned by heat", "is thinned by heat", "is thinned by heat"], "HSE06-D3(BJ)": ["stays", "is thinned by heat", "is thinned by heat"], "ωB97M-V": ["is thinned by heat", "is thinned by heat", "is thinned by heat"]}}, "log10_of_the_precursor's_uptake_on_Co(0001)_over_that_on_SiO₂": {"without the inhibitor": {"rev-vdW-DF2": [18.4, 15.8, 13.9], "optB88-vdW": [14.1, 12.3, 11.0]}}, "at_250_C": {"the inhibitor": "By r²SCAN+rVV10, on Co(0001) the inhibitor thins or decomposes, and on SiO₂ it is thinned by heat. On Co(0001) heat breaks up a better-held molecule of the layer in very roughly 10^-2 s (C₂H₃O₂* → C₂H₃O* + O*, +1.1 eV), though its fragments may rejoin. What that leaves can differ from the calculated gap. On SiO₂ heat removes a better-held molecule of the layer in about 10^-3 s (C₂H₃O₂* + H* → AcOH, +1.6 eV), but that uses up the acidic H, and so only thins it. What that leaves can differ from the calculated gap.", "without the inhibitor": "By r²SCAN+rVV10, on Co(0001) the precursor binds by 2.7 eV and stays, and is assumed to be taken up at every collision, which is an upper limit, as any barrier on its way in is left out. On SiO₂ the precursor is taken up by reacting (O–H* + CoCp(CO)₂ → O–Co(CO)₂* + CpH), at under 10^-10 s⁻¹. On SiO₂ that reaction may have an easier way than the one that is given, so the rate may be too low. Its calculated uptake is at least tenfold faster on Co(0001) by all 3 methods."}}}